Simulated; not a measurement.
{"material": "amorphous Zr₁O₁.₄₅N₀.₃₆ on InGaSb₂", "family": "amorphous insulators on silicon, germanium and other cubic channels", "design": {"channel": "InGaSb2", "host": "Zr", "guest": null, "share": 0.4, "nitrogen": 0.2}, "what": "band alignment of amorphous Zr₁O₁.₄₅N₀.₃₆ and InGaSb₂(001), as the mean of 10 stacks", "method": "A stack is periodic, with two abrupt interfaces on InGaSb₂(001), and has no native oxide, interlayer, hydrogen or fixed charge. Both of the channel's faces end in Ga and In. The insulator has just enough extra anions to take the electrons of the faces' cut bonds. The channel is an unstrained, ordered cell of eight atoms, and not a random alloy. The insulator was melted and quenched between the faces by the learned potential PET-MAD, with every mass set to 25 u, under restraints that keep the channel whole, its back bonds free of anions, the anions apart and the film unpolarised. Then r²SCAN relaxed it for up to about eight steps at one k-point, with the channel's inner planes held, and lined up the two sides by the potentials at their atoms. The insulator's edges are medians over 6 cells of the glass alone, which PET-MAD quenched and r²SCAN relaxed. They are from PBE0 with 1/ε∞ of exact exchange, in one snapshot of PET-MAD's zero-point and 300 K vibrations. The channel's edges are HSE06's at r²SCAN's lattice, with the valence edge raised as spin–orbit coupling raises r²SCAN's. The code is our DFT code, but for the channel's lattice and spin–orbit shift and the glass's ε∞, which are VASP's. The optical permittivity is from r²SCAN in VASP.", "check_against_measurements": {"summary": "This method failed its check, against internal photoemission from one group on 12 channels and photoemission from seven groups on silicon. Between channels, a change in the insulator's conduction edge over the channel's valence edge was 0.68 eV off (root mean square), where 0.5 was allowed and predicting no change gives 0.70. A change of insulator was 0.69 eV off for electrons, against 0.64, and 0.87 for holes, against 0.92. Without silica, both were about twice as far off as predicting no change. Against internal photoemission, the conduction edges of insulators other than silica lay 0.5 eV too low on silicon, on average, and 0.5 eV too high on germanium. Barriers for holes were 0.7 eV too high on average, and Al₂O₃'s and HfO₂'s on silicon 0.9 to 2.3 eV too high. Nine of the alloy channels weren't compared, SiGe among them. The channel's gap, which the barrier for electrons subtracts, is unchecked, as are the density, the permittivity and the bonds.", "properties": {}}, "caveats": ["The potential feels no long-range field, and it sets where the ions near the interface end up, and so the interface's dipole. Melting eight pairs again in r²SCAN moved their mean barriers by up to 0.7 eV, and the standard errors leave that out.", "A stack has a gap if r²SCAN gives it over 0.3 eV at its one k-point. The others are averaged in, and the mean is unsound if they are the majority.", "By our own rule, a cell is partly crystallised if its cations' strongest Bragg peak is over half a perfect crystal's. Glassy ones have 0.15 to 0.4 of it, and some lie between.", "The hybrid's gaps of these glasses can miss those of real films by about 2 eV either way. Silica's is 9.9 eV against a measured 8.9 (Afanas'ev and Stesmans, 2000)."], "caution": "Some of these results are doubtful; see the notes after them.", "percent_of_stacks_with_a_gap": 100.0, "channel_gap_ev": 0.12, "values": {"electron_barrier_ev": 2.057, "hole_barrier_ev": 1.962, "insulator_gap_ev": 4.139, "density_g_cm3": 5.311, "optical_permittivity": 5.245}, "standard_errors_of_sampling": {"electron_barrier_ev": 0.071, "hole_barrier_ev": 0.101, "insulator_gap_ev": 0.075, "density_g_cm3": 0.037, "optical_permittivity": 0.016}, "standard_deviation_between_stacks_ev": 0.175, "with_the_glass_edges_from": {"r2scan": {"electron_barrier_ev": 1.682, "hole_barrier_ev": 1.473}, "hse06": {"electron_barrier_ev": 1.986, "hole_barrier_ev": 1.997}, "dielectric_dependent_pbe0_at_rest": {"electron_barrier_ev": 2.156, "hole_barrier_ev": 2.107}}, "partly_crystallised_but_counted_with_the_rest": {"stacks": "0 of 10", "cells_of_the_glass": "0 of 6"}, "definitions": "The barrier for holes is the channel's valence edge less the insulator's, and that for electrons is the insulator's conduction edge less the channel's. By our own rule, the glass's valence edge passes over one filled level for every 20 anions, which in oxides usually puts it 0.2 to 0.7 eV under the highest, and with nitrogen can put it further. Its conduction edge passes over up to as many empty levels that are spread over fewer than ten atoms.", "notes_on_the_results": {"caveats": ["The channel has next to no gap in this calculation, and any that the real one has would lower the barrier for electrons."]}, "run_times": ["r²SCAN and HSE06 on the channel's crystal in our DFT code (8 atoms): 296 s on 16 vCPUs (Intel Xeon).", "melt, quench and vibrations of the glass with PET-MAD, 6 runs (101 atoms): 2,112 to 2,162 s each on 4 vCPUs (AMD EPYC).", "r²SCAN relaxation of the glass in our DFT code, 6 runs (101 atoms): 88 to 740 s each on 16 vCPUs (AMD EPYC).", "levels of the glass in our DFT code, once with HSE06 and twice with dielectric-dependent PBE0, 6 runs (101 atoms): 194 to 850 s each on 16 vCPUs (AMD EPYC, Intel Xeon).", "melt and quench of the insulator on the channel with PET-MAD, 10 runs (265 atoms): 562 to 1,323 s each on 16 vCPUs (AMD EPYC, Intel Xeon).", "r²SCAN relaxation of the stack in our DFT code, 10 runs (265 atoms): 295 to 1,290 s each on 16 vCPUs (AMD EPYC, Intel Xeon)."]}